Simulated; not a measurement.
{"formula": "K2AuP", "space_group": "Cmcm", "property": "point defect", "of": {"defect": "P vacancy"}, "method": {"name": "HSE06 supercell at one k-point, with the atoms held where r²SCAN+rVV10 left them after a search in PBEsol, and corrected for its size", "program": "VASP 6.6.1, with our DFT code for the band gap and the permittivities, and pydefect 0.10.1 for the correction", "known_error": "Seven anion vacancies' levels were 0.5 eV from measured ones on average."}, "notes": ["Charges from +3 to −3 were calculated, in a supercell of 48 atoms whose images lie 9.7 Å apart. There, at one mean-value k-point, away from Γ, VASP relaxed 14 defect structures with PBEsol, and then, with r²SCAN+rVV10, the best at each charge that the defect held. A relaxation stops, often at its first step in the second functional, once it is predicted to gain under 4 meV more in the first or 8 meV in the second, and that gain is counted. One that runs out of steps may have up to 50 meV left. The size correction (after Kumagai and Oba) uses a static permittivity of 7.5 to 15.5 by axis.", "A shallow level's depth isn't the hybrid's own, since the model takes its mass and permittivity from the study in r²SCAN.", "The remaining notes are on the crystal's structure and ground state.", "The gap in r²SCAN+rVV10 is typically 20 to 30% too narrow, by our tests."], "structure": {"cell": {"a": 9.68, "b": 7.396, "c": 6.086}, "sites": [["K", "8g", 0.1716, 0.3541, 0.25], ["Au", "4a", 0, 0, 0], ["P", "4c", 0, 0.7485, 0.25]], "relaxed_in": "r²SCAN+rVV10", "starting_structure": "a measured one from the Crystallography Open Database"}, "values": {"host_band_gap_eV": 1.49, "stable_charges": [1, 0], "transition_levels": [{"charges": "+1/0", "above_valence_band_eV": 1.46, "below_conduction_band_eV": 0.04, "kind": "shallow donor"}]}, "ground_state": {"method": "r²SCAN+rVV10", "program": "our DFT code", "energy_above_hull_meV_per_atom": 0, "magnetic_order": "none"}, "notes_on_the_results": {"notes": ["VASP then ran HSE06 on two of the defect's structures and on the perfect cell, with the atoms held. Those are the states that were stable in r²SCAN or might become so, and the hybrid hasn't tested any other charge. The valence-band top is the perfect cell's highest level, moved by r²SCAN's step from its k-point to the true top, and the gap of 1.5 eV is HSE06's by our DFT code. These values leave out spin–orbit coupling, which narrows the ground state's gap by 0.10 eV.", "As the Fermi level rises through the gap, the defect's charge goes from +1 to 0. (+1/0) is shallow: no deeper state of its electron was found, and a hydrogen-like model with a calculated band mass of 0.3 free-electron masses binds it by roughly 0.035 eV. No negative state was found to be stable in the gap.", "Counting from the valence-band top, the study from r²SCAN+rVV10's energies, in the same gap, has (+1/0) shallow, about 0.035 eV from the conduction-band bottom by a hydrogen-like model.", "At a charge of +1, its 2 nearest Au (at first 2.40 Å away) move about 0.1 Å inwards."]}, "run_times": {"this_property": ["Our DFT code, r²SCAN single point, 2 runs (8 atoms): 8 s (48 k-points) and 9 s (180 k-points) on 4 vCPUs (AMD EPYC).", "Our DFT code, r²SCAN single point with band energies, 2 runs (8 atoms, 48 k-points): 8 s (bands at 8 k-points) and 9 s (bands at 70 k-points) on 4 vCPUs (AMD EPYC).", "Our DFT code, HSE06 single point with band energies (8 atoms, 105 k-points, bands at 1 k-point): 71 s on 16 vCPUs (AMD EPYC).", "Our DFT code, r²SCAN single point with band energies (8 atoms, 105 k-points, bands at 4 k-points): 8 s on 4 vCPUs (AMD EPYC).", "Our DFT code, r²SCAN DFPT Γ-point phonons, permittivity and Born charges with their ground state (8 atoms, 5×5×5 k-mesh, further k-points of its own for the field's response): 44 s on 16 vCPUs (AMD EPYC).", "pydefect, finite-size charge corrections, 16 runs: 2 to 3 s each on 4 vCPUs, summing to 39 s.", "Its runs, timed or not, include those on the perfect crystal, and the semilocal search for the defect's structures."]}}